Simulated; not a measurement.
{"formula": "Zn2V2O7", "space_group": "C2/m", "property": "quasiparticle band gap", "method": {"name": "G₀W₀ from r²SCAN with the DFT code's correction for the incomplete basis and the self-energy's off-diagonal terms, without phonons or spin–orbit coupling, but for the values that name the coupling", "program": "The DFT code, with the basis correction and the off-diagonal terms from", "known_error": "In our tests on 28 compounds of Ti, V or Cr, G₀W₀ from r²SCAN with the basis correction and the self-energy's diagonal alone missed 9 measured band gaps by 0.3 eV on average (by 6% in the median) and by 0.9 at worst, and was too wide in 7 and too narrow in 2. It lay from 0.27 eV below to 2.61 eV above the 19 measured optical gaps, which excitons can lower, and differed from them by 32% in the median. Spin–orbit coupling was included in 24 of those tests. This record also has the off-diagonal terms, which usually narrow the gaps of Zn's oxides. With them, we have no test against measurement on like compounds."}, "notes": ["For the gap with spin–orbit coupling, each band edge is moved as the coupling moves it in r²SCAN.", "Excitons absorb light below this gap: by some tens of meV in a covalent semiconductor, by up to several tenths of an eV in an oxide, and by 1 to 4 eV where molecular ions or separate groups, such as NO₂⁻ or VO₄³⁻, hold them.", "Coordinates of k are in the reciprocal axes of the conventional cell."], "caution": "Some of these results are doubtful; see the notes after them.", "structure": {"cell": {"a": 6.576, "b": 8.436, "c": 4.98, "beta": 105.38}, "sites": [["Zn", "4g", 0, 0.3145, 0], ["V", "4i", 0.2353, 0, 0.4005], ["O", "2c", 0, 0, 0.5], ["O", "4i", 0.4223, 0, 0.7234], ["O", "8j", 0.2224, 0.1672, 0.2091]], "relaxed_in": "r²SCAN", "starting_structure": "a calculated one from the Materials Project"}, "values": {"band_gap_eV": 3.72, "gap_type": "indirect", "valence_top_at": "Γ", "conduction_bottom_at": "zone-boundary point k = (0, 1, 0)", "least_direct_gap_eV": 4.0, "least_direct_gap_at": "near k = (0.47, 0.33, −0.19)", "numerical_error_eV": 0.25, "quasiparticle_weight_at_valence_top": 0.73, "quasiparticle_weight_at_conduction_bottom": 0.73, "gap_between_the_same_states_in_r²SCAN_eV": 2.44, "gap_between_the_same_states_with_bare_exchange_eV": null, "band_gap_with_spin_orbit_eV": 3.72, "least_direct_gap_with_spin_orbit_eV": 4.0}, "ground_state": {"method": "r²SCAN", "program": "dft", "energy_above_hull_meV_per_atom": 23, "band_gap_eV": 2.4, "magnetic_order": "none"}, "notes_on_the_results": {"notes": ["In r²SCAN the valence-band top is at the zone-boundary point k = (0, 0, 0.5), where G₀W₀'s band is too near its own top to tell which is higher.", "On 45 k-points, with the screening and the empty bands cut off at 100 eV, G₀W₀'s gap is an unconverged 4.02 eV between the two states that form the edges with the basis correction, but before the bands mix. Extrapolating the mesh, from 24 and 45 points, changes that by −0.03 eV. The DFT code's own correction for the incomplete basis, taken from two further runs on that finer mesh, one without it and one with it and with the program's own choice of bands and screening cutoff, changes it by −0.19 eV. The self-energy's off-diagonal terms, which let the bands mix, are from one more run on that mesh, and change the gap by −0.08 eV. An edge lies between the mesh's points, where the correction is interpolated. The numerical error is about ±0.25 eV, mostly from the basis. The basis's share of that error isn't measured for this crystal, but is taken as 40% of the correction, and at least 0.25 eV. That of the mixing isn't estimated, and is left out.", "An edge lies at a k-point that only the coarser mesh has, so the gap with bare exchange isn't given.", "Where r²SCAN mixes Zn's filled 3d levels into the valence top, the off-diagonal terms can undo part of that and raise the top, though no second code has checked by how much.", "The weights Z, the gaps between the same states and any remark on the bands' order are for the states before they mix.", "The compact d levels of V and Zn converge very slowly with the basis in GW, so where they form a band edge, the gap rests on the DFT code's correction for that basis, and may be off by a few tenths of an eV. Its accuracy isn't established for V and Zn, where the error may be larger.", "Spin–orbit coupling changes r²SCAN's gap by under 0.02 eV.", "The quasiparticle equation is linearised, but for the off-diagonal terms' effect, which is the difference between its roots with and without them. The weights Z are from the runs without the basis correction.", "The DFT code gives the quasiparticle levels and their correction for the basis, and our own scripts extrapolate them in k-points and interpolate them onto a denser mesh of k-points.", "The remaining notes are on the crystal's structure and ground state.", "The crystal lies 23 meV per atom above another structure of this formula, one from the Materials Project in space group C2/c."]}, "run_times": {"this_property": ["G₀W₀@r²SCAN quasiparticle energies with their ground state (11 atoms, 24 k-points, 348 bands, 100 eV screening cutoff): 25 s on 4 vCPUs (AMD EPYC).", "G₀W₀@r²SCAN quasiparticle energies with their ground state (11 atoms, 45 k-points, 348 bands, 100 eV screening cutoff): 15 s on 16 vCPUs (AMD EPYC).", "r²SCAN single point with band energies (11 atoms, 80 k-points, bands at 21 k-points): 10 s on 4 vCPUs (AMD EPYC).", "G₀W₀@r²SCAN quasiparticle energies without the basis correction, with their ground state (11 atoms, 45 k-points, 348 bands, 100 eV screening cutoff): 53 s on 4 vCPUs (Intel Xeon).", "G₀W₀@r²SCAN quasiparticle energies with the basis correction, with their ground state (11 atoms, 45 k-points, 253 bands, 101 eV screening cutoff): 63 s on 4 vCPUs (Intel Xeon).", "G₀W₀@r²SCAN quasiparticle energies with the basis correction and off-diagonal terms, with their ground state (11 atoms, 45 k-points, 253 bands, 101 eV screening cutoff): 1.9 min on 4 vCPUs (Intel Xeon).", "r²SCAN+SOC single point with band energies (11 atoms, 80 k-points, with a search for the band edges over many further k-points): 14 s on 16 vCPUs (AMD EPYC).", "Together these used 25 vCPU-minutes."]}}